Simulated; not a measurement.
{"formula": "Sb4As2Se3", "space_group": "C2/m", "property": "orbital make-up of the electronic states", "method": {"name": "r²SCAN+rVV10, with Löwdin's projections of the states", "program": "our DFT code", "known_error": "In our tests on 61 crystals, our DFT code and VASP agreed within 0.05 eV on a centre and 1 point on a share nine times in ten, but another choice of orbitals often changes a share by 10 to 60% of itself, and typically moves a centre by 0.1 eV, or by 0.3 for an early metal's d and 0.7 for a metal's p."}, "notes": ["Our DFT code projects the states on free atoms' orbitals, made orthogonal by Löwdin's method, and our own script averages over energy, so counts and shares are approximate.", "A shell's centre is the mean energy of the middle 80% of its filled states, over all its element's atoms, and its marks are the means around their 10% and 90% points. Its count includes its share of the bonds, so a formally empty shell has one too.", "Energies are from the Fermi level, and states are counted down to −17 eV. A shell may have gaps between its marks, so its centre is a mean and needn't be a level. Weight in a distant band can pull a mark far out, and the centre too.", "Densities of states are of both spins, and are converged to about 5%, except beside narrow peaks and in dips. Those at the Fermi level are averaged over about 0.1 eV, so beside a steep edge they take in its tail.", "The rest of the states lies in shells that aren't named, such as most elements' outer s, or in no orbital, as between the atoms.", "These states are calculated without spin–orbit coupling, which would split Sb 5p and Se 4p."], "caution": "The crystal's structure or ground state is in some doubt; see the notes after the results.", "structure": {"cell": {"a": 14.017, "b": 3.977, "c": 10.52, "beta": 121.88}, "sites": [["Sb", "4i", 0.184, 0, 0.32], ["Sb", "4i", 0.3969, 0, 0.1053], ["As", "4i", 0.4042, 0, 0.5988], ["Se", "2a", 0, 0, 0], ["Se", "4i", 0.1896, 0, 0.8053]], "relaxed_in": "r²SCAN+rVV10", "starting_structure": "a calculated one from the Alexandria database"}, "values": {"filled_shells": {"Sb 5s": {"electrons_per_atom": 1.9, "centre_eV": -9.03, "lower_mark_eV": -13.0, "upper_mark_eV": -2.2}, "Sb 5p": {"electrons_per_atom": 2.7, "centre_eV": null, "lower_mark_eV": null, "upper_mark_eV": -1.5}, "As 4s": {"electrons_per_atom": 1.8, "centre_eV": -10.67, "lower_mark_eV": -12.9, "upper_mark_eV": -5.2}, "As 4p": {"electrons_per_atom": 3.5, "centre_eV": -3.04, "lower_mark_eV": -7.6, "upper_mark_eV": -0.9}, "Se 4p": {"electrons_per_atom": 4.4, "centre_eV": -3.42, "lower_mark_eV": -6.9, "upper_mark_eV": -1.2}}, "states_at_the_fermi_level_per_eV_per_atom": 0.037, "mean_states_per_eV_per_atom_in_ranges_from_the_fermi_level": {"−1.5 to 0 eV": 0.37, "−0.3 to 0 eV": 0.089, "0 to 0.3 eV": 0.13, "0 to 1.5 eV": 0.38}, "shares_at_the_fermi_level_percent": {"Sb 5p": 61, "Se 4p": 12, "As 4p": 11, "Sb 5s": 5, "As 4s": 3, "the rest": 7}, "states_at_the_fermi_level_per_eV_per_atom_of_its_element": {"Sb 5s": 0.004, "Sb 5p": 0.052, "As 4s": 0.006, "As 4p": 0.018, "Se 4p": 0.014}}, "ground_state": {"method": "r²SCAN+rVV10", "program": "our DFT code", "energy_above_hull_meV_per_atom": 76, "magnetic_order": "none"}, "notes_on_the_results": {"notes": ["Part of Sb 5p lies far down, among the s bands, which pull its lower mark down to −10.7 eV, and can pull its centre too, which comes out at −4.21 eV, so neither is given as a value.", "Within 1.5 eV of the Fermi level the density of states, per eV and atom and averaged over about 0.1 eV, is highest (0.66) at the upper end of that range. Within 1.5 eV of the Fermi level it is lowest (0.037) at −0.05 eV.", "The remaining notes are on the crystal's structure and ground state.", "The crystal's relaxation moved far from the starting structure.", "The ground state's bands, in r²SCAN+rVV10, touch or overlap only slightly, and that functional can close a real gap."]}, "run_times": {"this_property": ["Our DFT code, r²SCAN+rVV10 single point with density of states (9 atoms, 10×10×10 k-mesh, 18×18×18 k-mesh for the density of states): 2.0 min on 16 vCPUs (AMD EPYC)."]}}